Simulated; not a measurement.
{"formula": "Cu4Al", "space_group": "I4/m", "property": "orbital make-up of the electronic states", "method": {"name": "r²SCAN, with Löwdin's projections of the states", "program": "our DFT code", "known_error": "In our tests on 61 crystals, our DFT code and VASP agreed within 0.05 eV on a centre and 1 point on a share nine times in ten, but another choice of orbitals often changes a share by 10 to 60% of itself, and typically moves a centre by 0.1 eV, or by 0.3 for an early metal's d and 0.7 for a metal's p."}, "notes": ["Our DFT code projects the states on free atoms' orbitals, made orthogonal by Löwdin's method, and our own script averages over energy, so counts and shares are approximate.", "A shell's centre is the mean energy of the middle 80% of its filled states, over all its element's atoms, and its marks are the means around their 10% and 90% points. Its count includes its share of the bonds, so a formally empty shell has one too.", "Energies are from the Fermi level, and states are counted down to −12 eV, or −17 for Al 3p. A shell may have gaps between its marks, so its centre is a mean and needn't be a level. Weight in a distant band can pull a mark far out, and the centre too.", "Densities of states are of both spins, and are converged to about 5%, except beside narrow peaks and in dips. Those at the Fermi level are averaged over about 0.1 eV, so beside a steep edge they take in its tail."], "caution": "Some of these results are doubtful; see the notes after them.", "values": {"filled_shells": {"Cu 3d": {"electrons_per_atom": 9.8, "centre_eV": -3.38, "lower_mark_eV": -4.8, "upper_mark_eV": -2.2}, "Al 3p": {"electrons_per_atom": 2.8, "centre_eV": -4.14, "lower_mark_eV": -7.5, "upper_mark_eV": -0.7}}, "states_at_the_fermi_level_per_eV_per_atom": 0.28, "mean_states_per_eV_per_atom_in_ranges_from_the_fermi_level": {"−1.5 to 0 eV": 0.34, "−0.3 to 0 eV": 0.31, "0 to 0.3 eV": 0.27, "0 to 1.5 eV": 0.24}, "shares_at_the_fermi_level_percent": {"Al 3p": 28, "Cu 3d": 25, "the rest": 47}, "states_at_the_fermi_level_per_eV_per_atom_of_its_element": {"Cu 3d": 0.087, "Al 3p": 0.4}}, "structure": {"cell": {"a": 5.761, "c": 3.595}, "sites": [["Cu", "8h", 0.1979, 0.3988, 0], ["Al", "2a", 0, 0, 0]], "relaxed_in": "r²SCAN", "starting_structure": "a calculated one from the Alexandria database"}, "ground_state": {"method": "r²SCAN", "program": "our DFT code", "energy_above_hull_meV_per_atom": 6, "magnetic_order": "none"}, "notes_on_the_results": {"notes": ["Within 1.5 eV of the Fermi level the density of states, per eV and atom and averaged over about 0.1 eV, is highest (0.42) at the lower end of that range. Within 1.5 eV of the Fermi level it is lowest (0.20) at the upper end of that range.", "The rest of the states lies in shells that aren't named, such as most elements' outer s, or in no orbital, as between the atoms. At the Fermi level it is so large that the named shells are a poor description. Most metals' empty p shells aren't projected on, so their neighbours' counts and shares take in part of that weight.", "The remaining notes are on the crystal's structure and ground state.", "The crystal's relaxation began in space group C2/m with 5 atoms in the primitive cell, and ended within 0.03 Å of the higher symmetry of space group I4/m."]}, "run_times": {"this_property": ["Our DFT code, r²SCAN single point with density of states (5 atoms, 12×12×12 k-mesh, 21×21×21 k-mesh for the density of states): 11 s on 16 vCPUs (AMD EPYC)."]}}